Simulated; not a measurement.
{"formula": "MgV2O6", "space_group": "Pbcn", "property": "doping limits", "method": {"name": "r²SCAN supercells of the charged native defects, at one k-point, corrected for their size, and set against HSE06's band edges", "program": "VASP 6.6.1, with our DFT code for the band edges and the permittivity, and pydefect 0.10.1 for the correction", "known_error": "Where two crystals' limits differed by 0.75 eV or more, the one with the lower value had reached the higher measured carrier density in 26 of 26 p-type pairs, mostly against three oxides, and 36 of 47 n-type ones, and in wide gaps the limits can be too hopeful by 0.7 eV or more."}, "notes": ["The limits are from vacancies of Mg, V and O; interstitial Mg, V and O; the antisites O on Mg, O on V, Mg on O, V on O, V on Mg and Mg on V. Net charges are in brackets, with any spin. With its electrons paired, each is taken at its usual charges, or, if it has none, at growing charges of both signs, up to one that is too great for it, and beyond 4 only as far as its ions' full charges lead. Unpaired electrons are tried where one of those states has a level for them. A listed state needn't be the defect's stable one anywhere in the gap, and at a high charge may include carriers that the host traps beside it. The supercell has 144 atoms, and its images lie 11.1 Å apart. There, at one mean-value k-point, away from Γ, VASP relaxed 103 defect structures with PBEsol, and then, with r²SCAN, each defect's best at each charge that it held. A relaxation stops, often at its first step in the second functional, once it is predicted to gain under 4 meV more in the first or 8 meV in the second, and that gain is counted. One that runs out of steps may have up to 50 meV left. The size correction (after Kumagai and Oba) uses a static permittivity of 17 to 29 by axis.", "A limit is the Fermi level at which the first of these native defects costs nothing, and says nothing of whether a dopant dissolves or is shallow.", "The remaining notes are on the crystal's structure and ground state.", "A real form can lie above another if it is made at high pressure or temperature. DFT can also misrank two forms, as r²SCAN puts rutile above anatase, and hcp Co above bcc.", "In our tests on thirteen oxides of pentavalent V, the gap in r²SCAN was from 13% narrower than the measured one to 30% wider, and more often wider."], "caution": "Some of these results are doubtful; see the notes after them.", "structure": {"cell": {"a": 13.548, "b": 5.57, "c": 4.8}, "sites": [["Mg", "4c", 0, 0.1825, 0.25], ["V", "8d", 0.1624, 0.3154, 0.7452], ["O", "8d", 0.0837, 0.1219, 0.6022], ["O", "8d", 0.0986, 0.401, 0.0476], ["O", "8d", 0.2464, 0.3617, 0.4021]], "relaxed_in": "r²SCAN", "starting_structure": "a calculated one from the Materials Project"}, "values": {"host_band_gap_eV": 3.56, "p_type_limit_above_valence_band_eV": 1.88, "n_type_limit_below_conduction_band_eV": 0.58, "growth_for_these_limits": "the best for each doping"}, "ground_state": {"method": "r²SCAN", "program": "our DFT code", "energy_above_hull_meV_per_atom": 21, "magnetic_order": "none"}, "notes_on_the_results": {"notes": ["Aligned by the mean electrostatic potential, HSE06's valence-band top lies 0.63 eV below r²SCAN's, and its conduction-band bottom 0.49 eV above r²SCAN's, whose gap is 2.45 eV with the supercell's settings. HSE06 can make a gap this wide too narrow, and both limits too hopeful. In our tests the limits were up to 0.7 eV too hopeful in main-group oxides and nitrides, and the gaps fell shortest in salts, while those of titanates and a tantalate were about right. The chemical potentials are bounded by the crystal's competing phases, calculated in our DFT code with r²SCAN at 0 K, and by O₂ at 1000 K and 1 bar, with free energies from CODATA and the NIST-JANAF tables. Any lower form of its own formula is ignored. These energies put the crystal 8 meV per atom above its competing phases of other formulas, which is within the functional's error, so it is taken as level with them, which narrows the chemical potentials' range or fixes them.", "p-type limit: 1.88 eV, counted from the valence-band top into the gap. With the Fermi level there, V on Mg (3+) costs nothing. This is with chemical potentials, counted from the elements at 0 K, of −5.54 eV for Mg, −5.91 eV for V and −1.10 eV for O, in equilibrium with O₂ gas at 1000 K and 1 bar, solid Mg₂V₂O₇ from the Materials Project and solid V₂O₅ from our own calculations.", "In that growth, with the Fermi level at the valence-band top, the formation energies, in the order in which the donors would pin it, are −5.63 eV for V on Mg (3+), −3.57 eV for V on Mg (2+, spin 1/2), −8.43 eV for interstitial V (5+), −6.35 eV for interstitial V (4+, spin 1/2), −2.77 eV for the O vacancy (2+), −7.84 eV for V on O (7+), −6.65 eV for V on O (6+, spin 1/2), −2.10 eV for interstitial Mg (2+), −5.23 eV for V on O (5+, spin 1), −3.84 eV for Mg on O (4+), −3.48 eV for V on O (4+, spin 1/2), −1.99 eV for Mg on O (3+, spin 1/2), −1.52 eV for V on O (3+, spin 1), 0.08 eV for Mg on O (2+, spin 1), 0.35 eV for interstitial Mg (+, spin 1/2), 0.86 eV for V on O (2+, spin 5/2), 2.78 eV for O on Mg (2+), 2.60 eV for Mg on O (+, spin 3/2), 3.82 eV for O on Mg (+, spin 1/2) and 4.95 eV for V on O (+). V on Mg (3+) has 6 O at 1.73 to 2.12 Å, where Mg had 6 O at 2.05 to 2.16 Å.", "n-type limit: 0.58 eV, counted from the conduction-band bottom into the gap. With the Fermi level there, the Mg vacancy (2−) costs nothing. This is with chemical potentials, counted from the elements at 0 K, of −5.26 eV for Mg, −5.20 eV for V and −1.38 eV for O, in equilibrium with solid Mg₂V₂O₇ from the Materials Project, solid V₂O₅ from our own calculations and solid MgV₃O₈ from the Materials Project.", "In that growth, with the Fermi level at the conduction-band bottom, the formation energies, in the order in which the acceptors would pin it, are −1.16 eV for the Mg vacancy (2−), 0.18 eV for Mg on V (3−), 2.15 eV for the V vacancy (5−), 2.05 eV for the V vacancy (4−, spin 1/2), 1.12 eV for Mg on V (2−, spin 1/2), 3.76 eV for O on Mg (4−), 4.85 eV for O on V (5−), 2.06 eV for interstitial O (2−), 3.30 eV for O on Mg (3−, spin 1/2), 2.67 eV for O on Mg (2−), 4.76 eV for O on V (3−), 5.26 eV for O on V (2−, spin 1/2), 3.38 eV for O on Mg (−, spin 1/2), 3.69 eV for interstitial O (−, spin 1/2) and 7.42 eV for O on V (−). Where a defect costs more at a greater charge, by these energies it never takes that charge with the Fermi level in the gap. For O on V (4−) there is only a rough estimate from PBEsol, by which it would pin the Fermi level later. Around the Mg vacancy (2−), its 6 nearest O (at first 2.05 to 2.16 Å away) move about 0.1 Å outwards.", "O on Mg (4+), O on Mg (3+) and O on V (+) are left out, since each doesn't hold that charge here, and takes electrons from the valence band or from distant atoms. O on V (7−), O on V (6−), Mg on O (2−), Mg on O (−) and V on O (−) are left out, since each doesn't hold that charge here, and gives electrons to the conduction band or to distant atoms. Whether a defect holds a charge was tested only in PBEsol or r²SCAN, so a state that is left out might be held with the Fermi level between r²SCAN's band edge and HSE06's. A hole or an electron in a wide orbital that is made of a band's own states is taken to move with that band's edge from r²SCAN to HSE06. The formation energies above include that change, which is 0.97 eV for V on O (+) and 0.97 eV for O on V (5−).", "The remaining notes are on the crystal's structure and ground state.", "The crystal lies 21 meV per atom above another structure of this formula, one built by analogy with a form of NiV₂O₆, in space group C2/c.", "Another structure of this formula, a measured one (COD 1522587) in space group C2/m, lies 8 meV per atom below the crystal."]}, "run_times": {"this_property": ["Our DFT code, r²SCAN single point (36 atoms, 24 k-points): 20 s on 4 vCPUs (AMD EPYC).", "Our DFT code, HSE06 single point with band energies (36 atoms, 24 k-points, bands at 2 k-points): 2.7 min on 16 vCPUs (AMD EPYC).", "Our DFT code, r²SCAN single point with band energies (36 atoms, 64 k-points, bands at 4 k-points): 12 s on 16 vCPUs (AMD EPYC).", "Our DFT code, r²SCAN DFPT Γ-point phonons, permittivity and Born charges with their ground state (36 atoms, 40 k-points, further k-points of its own for the field's response): 2.1 min on 16 vCPUs (AMD EPYC).", "pydefect, finite-size charge corrections, 145 runs: 1 to 4 s each on 4 vCPUs, summing to 7.2 min.", "Its runs, timed or not, include those on the perfect crystal, and any on an element, but not those behind its hull of competing phases."]}}